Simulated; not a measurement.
{"formula": "Sc2S3", "space_group": "R-3", "property": "surface energy and band edges", "of": {"face": "(1 0 -1 1)", "termination": "half a plane of Sc, with S at 0.55 Å and S at 1.43 Å beneath it as cut"}, "method": {"name": "r²SCAN on a slab, with HSE06 for the band edges that are marked so", "program": "dft", "known_error": "In our tests on ten faces, ionisation energies were on average 0.4 eV off in HSE06 and 0.8 in r²SCAN, and up to 1.1 and 1.7 too low (MgO), and seven faces' affinities 0.3 and 0.4 eV off on average, and up to 0.9 and 1.2; the surface energy is untested."}, "notes": ["The cut leaves half of one plane on each side, and a face that ends in a whole plane can have very different values.", "The cut breaks 12.2 Sc–S (2.54 to 2.58 Å) bonds per nm², for the two new faces together.", "The slab is bare and stoichiometric. A learned potential (PET-OMat) chose its cut and starting positions, from which r²SCAN relaxed it, with its middle held. A reconstruction may have been missed.", "The remaining notes are on the crystal's structure and ground state.", "The gap in r²SCAN is typically 20 to 30% too narrow, by our tests."], "caution": "Some of these results are doubtful; see the notes after them.", "structure": {"cell": {"a": 6.425, "c": 18.255}, "sites": [["Sc", "3a", 0, 0, 0], ["Sc", "3b", 0, 0, 0.5], ["Sc", "6c", 0, 0, 0.1816], ["S", "18f", 0.0121, 0.3202, 0.0884]], "relaxed_in": "r²SCAN", "starting_structure": "a calculated one from the Alexandria database", "slab": {"atoms": 80, "thickness_A": 21.3, "surface_cell": {"a": 7.13, "b": 11.55, "gamma": 96.6}}}, "values": {"surface_energy_J_per_m2": 0.85, "ionisation_energy_eV": 5.86, "electron_affinity_eV": 4.07, "ionisation_energy_hse06_eV": 6.17, "electron_affinity_hse06_eV": 3.73, "gap_at_face_eV": 1.79, "tensile_surface_stress_averaged_over_directions_N_per_m": 0.0, "outer_atoms_move_out_from_slab_middle_A": {"Sc": -0.73}}, "ground_state": {"method": "r²SCAN", "program": "dft", "energy_above_hull_meV_per_atom": 22, "magnetic_order": "none"}, "notes_on_the_results": {"notes": ["Relaxing forms new Sc–S bonds of 2.56 Å in place of severed ones.", "It moves S atoms by up to 1.7 Å, so the values are of a face that has rearranged, and may no longer end as it was cut.", "The remaining notes are on the crystal's structure and ground state.", "The crystal lies 22 meV per atom above another structure of this formula, one from the Materials Project in space group Fddd."]}, "run_times": {"this_property": ["The learned potential PET-OMat, first guess at the structure, which DFT may not use (10 atoms): 9 s on 4 vCPUs (AMD EPYC).", "The learned potential PET-OMat, screening and relaxations of candidate slabs, 3 runs (at most 128 atoms): from 48 s (1 face) to 7.7 min (14 faces) on 16 vCPUs, summing to 10 min.", "r²SCAN relaxation in a fixed cell, 6 runs (cell with vacuum): from 23 s (60 atoms, 6 k-points, 5 steps) to 45 s (80 atoms, 4 k-points, 4 steps) on 16 vCPUs, summing to 3.3 min.", "r²SCAN single point, 12 runs: from 10 s (60 atoms, 4 k-points, cell with vacuum) to 83 s (80 atoms, 8 k-points, cell with vacuum) on 16 vCPUs, summing to 6.4 min.", "r²SCAN single point, 4 runs: from 7 s (10 atoms, 60 k-points) to 13 s (20 atoms, 32 k-points) on 4 vCPUs (AMD EPYC), summing to 40 s.", "r²SCAN single point with band energies, 3 runs (80 atoms, cell with vacuum): from 52 s (8 k-points, bands at 17 k-points) to 60 s (6 k-points, bands at 17 k-points) on 16 vCPUs (AMD EPYC), summing to 2.8 min.", "r²SCAN single point with band energies (10 atoms, 50 k-points, bands at 1 k-point): 5 s on 4 vCPUs (AMD EPYC).", "HSE06 single point with band energies (10 atoms, 50 k-points, bands at 2 k-points): 14 s on 16 vCPUs (AMD EPYC).", "HSE06 single point, 3 runs (4 k-points, cell with vacuum): from 57 s to 2.1 min (both of those: 60 atoms) on 16 vCPUs, summing to 4.4 min.", "Together these used 7.3 vCPU-hours.", "These runs were for 4 cuts of its faces together."]}}